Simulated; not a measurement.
{"formula": "PbSe0.244S0.756", "space_group": "Fm-3m", "property": "random alloy", "of": {"alloy": "PbSe1-xSx", "x": 0.756}, "method": {"name": "r²SCAN+rVV10 on a special quasirandom cell of 90 atoms, at 0 K and without the entropy of mixing; the gap is HSE06's without spin–orbit coupling, self-consistent on one k-point, plus what a dense mesh adds in the end members, and with degenerate band edges averaged", "program": "The DFT code, and icet 4.0 for the arrangement", "known_error": "In our tests on 56 compounds of Tl, Pb or Bi, HSE06 without spin–orbit coupling missed the measured gap by 0.5 eV on average, and was usually too wide; in 15 alloys, mostly of tetrahedral semiconductors, its bowing was 0.2 eV off on average."}, "notes": ["The distances are means over each shared site's 6 nearest atoms.", "Our list of phases has no other structure of this formula, so none was compared."], "structure": {"cell": {"a": 5.991}, "sites": [["Pb", "4a", 0, 0, 0], [{"Se": 0.244, "S": 0.756}, "4b", 0.5, 0.5, 0.5]], "relaxed_in": "r²SCAN+rVV10", "starting_structure": "one between the relaxed PbSe and PbS, both begun in the structure of PbSe, which is a measured one from the Crystallography Open Database"}, "values": {"band_gap_eV": 0.79, "band_gap_with_spin_orbit_eV": null, "gap_type": "direct", "valence_top_at": "L", "conduction_bottom_at": "L", "bowing_at_this_x_eV": -0.01, "end_members_gaps_in_this_structure_eV": {"PbSe": 0.72, "PbS": 0.8}, "mixing_energy_meV_per_atom": 4.3, "interaction_parameter_eV_per_shared_site": 0.046, "formation_energy_eV_per_atom": -0.666, "density_g_per_cm3": 7.74, "volume_Å3_per_atom": 26.88, "volume_above_vegards_law_percent": 0.1, "mean_nearest_neighbour_distances_Å": {"Pb–Se": 3.04, "Pb–S": 2.98}}, "ground_state": {"method": "r²SCAN+rVV10", "program": "dft", "energy_above_hull_meV_per_atom": 4}, "notes_on_the_results": {"notes": ["The gap with spin–orbit coupling has no value, since the coupling may have inverted r²SCAN+rVV10's bands, whose gap is 0.59 eV without it. Taken as it stands, the coupling's change of −0.49 eV would give 0.30 eV.", "The structure is the supercell's average, in PbSe's symmetry, and the atoms lie up to 0.12 Å from its sites. A learned potential took the relaxation's first steps, and DFT finished it.", "The formation energy is relative to fcc Pb, orthorhombic S₈ and trigonal Se."]}, "run_times": {"this_property": ["r²SCAN+rVV10 single point, 6 runs (2 atoms): from 2 s (6×6×6 k-mesh) to 7 s (360 k-points) on 4 vCPUs, summing to 27 s.", "r²SCAN+rVV10 relaxation, 3 runs (2 atoms): from 7 s (7×7×7 k-mesh, 4 steps) to 11 s (7×7×7 k-mesh, 5 steps) on 4 vCPUs (Intel Xeon), summing to 26 s.", "r²SCAN+rVV10 relaxation (90 atoms, 2×2×2 k-mesh, 4 steps): 9.4 min on 16 vCPUs (AMD EPYC).", "r²SCAN+rVV10 single point with band energies, 6 runs (2 atoms): from 2 s (7×7×7 k-mesh, bands at 3 k-points) to 4 s (45 k-points, bands at 1 k-point) on 4 vCPUs, summing to 16 s.", "r²SCAN+rVV10 single point with band energies (90 atoms, 1 k-point, bands at 4 k-points): 5.3 min on 16 vCPUs (Intel Xeon).", "r²SCAN+rVV10+SOC single point with band energies, 3 runs (2 atoms): from 7 s (6×6×6 k-mesh, bands at 6 k-points) to 10 s (45 k-points, bands at 1 k-point) on 4 vCPUs, summing to 25 s.", "r²SCAN+rVV10+SOC single point with band energies (90 atoms, 1 k-point, bands at 1 k-point): 15 min on 32 vCPUs (AMD EPYC).", "The learned potential PET-MAD, first guess at the structure, which DFT may not use (2 atoms): 10 s on 4 vCPUs (AMD EPYC).", "The learned potential PET-MAD, relaxations of the shaken end members, with the choice of their supercell (90 atoms): 30 s on 4 vCPUs (Intel Xeon).", "HSE06 single point with band energies, 4 runs (2 atoms, bands at 1 k-point): from 5 s (6×6×6 k-mesh) to 23 s (45 k-points) on 16 vCPUs, summing to 42 s.", "icet and the learned potential PET-MAD, search for a special quasirandom structure, and its relaxation to start DFT from (90 atoms): 37 s on 4 vCPUs (AMD EPYC).", "HSE06 single point with unfolded bands (90 atoms, 1 k-point, bands at 1 k-point): 11 min on 32 vCPUs (AMD EPYC).", "Together these used 18 vCPU-hours.", "Of these, the runs added for a random alloy's supercell used 18 vCPU-hours.", "Its runs, timed or not, include those on its pure end members."]}}